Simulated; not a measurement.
{"formula": "TaBr5", "space_group": "C2/m", "property": "effective masses", "method": {"name": "r²SCAN+rVV10 without spin–orbit coupling or phonons, as the bare bands' conductivity masses, averaged over each edge's carriers at 300 K", "program": "The DFT code and BoltzTraP2 26.3.1"}, "notes": ["A carrier's mass is the harmonic mean over directions.", "The distance to the next band is the least at one k-point, among the states within 0.1 eV of the edge.", "A density-of-states mass gives the effective density of states at 300 K, and can lie under the conductivity mass where a band isn't parabolic.", "Spin–orbit coupling on its heavy atoms can change the masses markedly.", "Coordinates of k are in the reciprocal axes of the conventional cell.", "The remaining notes are on the crystal's structure and ground state.", "In a crystal of molecules, the gap in r²SCAN+rVV10 was typically 35 to 45% narrower than by G₀W₀ in our tests."], "structure": {"cell": {"a": 19.376, "b": 18.675, "c": 6.13, "beta": 90.54}, "sites": [["Ta", "4g", 0, 0.1107, 0], ["Ta", "8j", 0.1668, 0.3893, 0.4869], ["Br", "4i", 0.0525, 0, 0.2326], ["Br", "4i", 0.2808, 0, 0.7426], ["Br", "4i", 0.3857, 0, 0.2843], ["Br", "8j", 0.056, 0.1934, 0.248], ["Br", "8j", 0.0635, 0.4013, 0.2499], ["Br", "8j", 0.1033, 0.0984, 0.7692], ["Br", "8j", 0.1109, 0.307, 0.7332], ["Br", "8j", 0.2228, 0.3068, 0.2417], ["Br", "8j", 0.2297, 0.0984, 0.2765]], "relaxed_in": "r²SCAN+rVV10", "starting_structure": "a measured one from the Crystallography Open Database"}, "values": {"electron_mass_mₑ": 6.5, "electron_masses_by_direction_mₑ": {"along b": 4.9, "at 25° from the normal to the ab plane": 5.8, "at 7° from [10−1]": 12}, "electron_density_of_states_mass_mₑ": 5.9, "effective_density_of_conduction_states_at_300_K_per_cm3": 3.6e+20, "conduction_bottom_at": "zone-boundary point k = (1, 0, 0)", "distance_to_the_next_conduction_band_eV": 0.0, "hole_mass_mₑ": 4.1, "hole_masses_by_direction_mₑ": {"at 2° from a": 2.8, "at 2° from the normal to the ab plane": 4.9, "along b": 5.9}, "hole_density_of_states_mass_mₑ": 3.8, "effective_density_of_valence_states_at_300_K_per_cm3": 1.9e+20, "valence_top_at": "Γ", "distance_to_the_next_valence_band_eV": 0.01}, "ground_state": {"method": "r²SCAN+rVV10", "program": "dft", "energy_above_hull_meV_per_atom": 0, "magnetic_order": "none"}, "notes_on_the_results": {"on_the_method": {"known_error": "We have no test on crystals of molecules or on bands as narrow as its electrons' and holes', whose masses depend strongly on the functional, and whose real carriers often hop as small polarons."}}, "run_times": {"this_property": ["r²SCAN+rVV10 single point with band energies, 5 runs (36 atoms, 8 k-points): from 21 s (bands at 22 k-points) to 3.5 min (bands at 320 k-points) on 16 vCPUs (Intel Xeon), summing to 9.8 min.", "BoltzTraP2, band interpolation and Boltzmann transport (36 atoms, 30 bands, 212 irreducible k-points): 5 s on 4 vCPUs (Intel Xeon).", "Together these used 2.6 vCPU-hours."]}}